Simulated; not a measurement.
{"material": "amorphous SiO₂/largely crystalline HfO₂ with an oxide layer of 75% Th and 25% Ba", "family": "dipole layers between amorphous silica and largely crystalline hafnia", "design": {"dopant": "Th", "codopant": "Ba", "share": 25}, "added_cations_1e14_per_cm2": {"Ba": 1.81, "Th": 5.44}, "method": "Learned potentials made this structure. NEP89 quenched the two films, and PET-MAD relaxed them, and then, with every mass set to 25 u, melted the middle of the stack at 5000 K, held it at 3200 K for 4.5 ps, cooled it to 1400 K in 9 ps and then to 100 K, and relaxed it. r²SCAN in our DFT code at 500 eV (PAW, Γ point, dipole correction) then relaxed it for up to 12 steps, towards 0.12 eV/Å. Atoms tagged 0 stayed where the potentials put them, and those tagged 2 moved as one body. The undoped stacks' and crystalline oxides' values were calculated beforehand in our DFT code, with the same PAW files. A threshold shift is the vacuum step of a blank, which is the same stack with a layer of HfO₂, less this stack's.", "check_against_measurements": {"summary": "This method missed its check against measured shifts twice. At first, against the stack with no layer, only three of La, Al, Y, Mg and Sc had the right sign, where four were asked. The blank was brought in after that, and Ti, Ta, Sr and three lanthanides were tried, the last with Y standing in for them in the melt. Differences between layers were then 0.32 V off (root mean square), where 0.25 was allowed and predicting no change gives 0.44. Against the blank, ten of the 11 shifts were too negative, and two of the three measured as positive weren't reproduced. The most negative shift was about twice the largest reported for it, and for the four new elements with negative measured shifts, differences were no better than predicting none. So the check supports a large change's direction, and not its size. Most measured doses are unknown, and two values are inferred from abstracts. The other elements, and the gap, thickness and energy, are unchecked.", "properties": {"threshold shift": {"bar": "missed, with differences between layers 0.32 V off, where 0.25 was allowed and predicting no change gives 0.44, and two of three measured positive shifts not reproduced", "least_change_taken_as_resolved": "0.75 V"}}}, "limits": "There is no silicon channel, gate metal or fixed charge, and the layer was put at the interface by hand. The potentials have no explicit long-range electrostatics. PET-MAD's energies favour large dipoles more than r²SCAN's do, so it probably exaggerates differences between layers. The slab's free faces can set its gap. The melt's height is fixed by an assumed volume for each oxide, which the added thickness mostly repeats.", "zero_of_the_shifts": "The blank only adds HfO₂ to HfO₂, which should shift nothing, yet its vacuum step lies 0.26 ± 0.05 V from that of the stack with no layer, for an unknown cause. So the zero of these shifts is unsure by about that much, and those from the blank were mostly more negative than the measured ones.", "cells": 128, "threshold_shift_V": {"mean": -0.793, "standard_error": 0.072}, "added_thickness_angstrom": {"mean": 3.179, "standard_error": 0.023}, "slab_gap_r2SCAN_plus_HSE06_opening_eV": {"mean": 4.936, "standard_error": 0.076}, "energy_per_cation_from_crystalline_oxide_eV": {"mean": 0.04, "standard_error": 0.031}, "single_cells_shifts_V": [-0.64, -2.18, -3.08, -0.68, -0.94, 0.06, -0.51, -1.48, -0.87, -0.7, -0.49, -1.89, -1.29, -1.81, -0.13, -0.56, -3.23, -1.58, -0.53, 0.41, -1.38, -0.45, -0.2, -0.37, -0.03, 0.03, -1.54, -0.67, -2.25, -0.39, 0.47, -0.27, 0.28, 0.02, 0.83, -1.85, -1.1, -0.29, -1.17, -0.61, -2.29, 0.65, 0.31, -1.24, -0.56, -0.53, -0.93, -0.26, 0.39, -0.43, -0.84, -0.61, 0.11, -1.26, -0.38, -0.16, -1.04, -0.82, -1.5, -1.63, -0.17, -1.73, -1.58, -0.39, -1.55, -0.13, -0.91, -2.84, -1.87, -0.18, -0.58, 0.65, -0.21, -0.2, -0.59, -0.56, -0.31, -0.61, -1.16, -0.37, -0.6, 0.17, -0.52, -0.71, 0.2, -0.65, -1.29, -1.05, -0.36, -1.12, 0.89, -0.51, -0.82, -0.54, -0.81, -1.88, -2.6, -0.3, -0.46, -1.88, -0.87, -2.03, -2.14, -0.65, -0.94, -1.17, -1.3, -0.29, -2.52, -1.19, -1.8, -0.52, -0.83, -1.2, 0.42, 0.15, 0.36, -1.55, 0.03, -0.57, -0.77, -0.67, 0.5, -1.02, -0.81, -1.61, -0.61, -1.71], "report": "Means over 128 cells, each ± its standard error. Learned potentials melted, quenched and relaxed them, and r²SCAN relaxed their middles further.\nThreshold shift from the blank: −0.79 ± 0.07 V. Single cells scatter by 0.81 V, with quartiles of −1.26, −0.64 and −0.29 V.\nThat is a dipole of −0.29 ± 0.03 D for each added cation, counted positive where the hafnia's side is positive.\nFrom the stack with no layer, the shift would be −0.53 ± 0.08 V. The check against measurements didn't settle which zero is better.\nFormal ionic charges on the same atoms, with no electronic screening, would give −1.42 ± 0.30 V from the blank.\nIn 4 of the cells, HSE06 at fixed atoms moves the shift by −0.07 ± 0.02 V. That isn't included.\nNo measured shift was compared for Ba.\nNo measured shift was compared for Th.\nBa: effective coordination number 5.8, with Ba–O bonds of 2.73 Å. Of its oxygens, 60% also bind Si and 42% Hf. Its depths have a standard deviation of 2.3 Å.\nTh: effective coordination number 5.7, with Th–O bonds of 2.34 Å. Of its oxygens, 40% also bind Si and 58% Hf. Its depths have a standard deviation of 2.1 Å.\nAgainst the stack with no layer, Si–O–Si bridges change by −2.9 ± 0.2 a cell, and oxygens on just one Si by +5.9 ± 0.3. Against the blank, whose HfO₂ itself opens about two bridges, they change by −0.9 ± 0.2 and +1.8 ± 0.3.\nThickness added to the stack with no layer: +3.18 ± 0.02 Å. The melt was held 3.24 Å taller, by an assumed 44.6 Å³ for each added cation with its oxygen, so this thickness mostly repeats an input.\nGap of the whole slab: 4.94 ± 0.08 eV, against 5.09 in the blank. It is r²SCAN's mean of 3.91 eV, plus the 1.02 eV that HSE06 adds in 4 of the cells.\nIn r²SCAN the highest filled state lies 94% on O, with 35% in the two unmelted outer layers. In r²SCAN the lowest empty state lies 48% on O, 30% on Hf, 12% on Th, 7% on Si, with 49% in the two unmelted outer layers. A state's shares are as our DFT code divides it among the atoms, and another division would give other shares.\nEnergy to take in a cation from BaO (space group 225, relaxed in r²SCAN in VASP) and ThO₂ (space group 225, relaxed in r²SCAN in VASP): +0.04 ± 0.03 eV. It includes what the fast quench leaves in the glass.\nr²SCAN's root mean square force on the melted atoms was 0.24 eV/Å before it relaxed them. The largest force left in a cell has a median of 0.10 eV/Å, and is at most 1.99.", "run_times": ["melt and quench of 2 cells with the learned potential PET-MAD, 64 runs (166 atoms): 2,287 to 4,981 s each on 4 vCPUs (AMD EPYC, Intel Xeon).", "r²SCAN relaxation in our DFT code, 128 runs (166 atoms): 161 to 1,592 s each on 16 vCPUs (AMD EPYC, Intel Xeon).", "HSE06 single point in our DFT code, 4 runs (166 atoms): 442 to 631 s each on 16 vCPUs (AMD EPYC)."]}